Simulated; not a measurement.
{"formula": "MgTa2Rh3Sb3", "space_group": "Cc", "property": "refractive index and optical absorption", "method": {"name": "r²SCAN by independent particles, moved to HSE06's gap, without excitons, local fields, phonons or spin–orbit coupling", "program": "dft", "known_error": "In our tests on 54 crystals with direct gaps over 1.2 eV, it missed the refractive index measured below the gap by 3% on average, while Abbe numbers were about a quarter too high, and absorption near the edge was often only half the measured."}, "notes": ["If p, d or f levels of Sb form a band edge, spin–orbit coupling mixes them, which can brighten a weak or forbidden transition, though not one that parity forbids, and can shrink the spread between polarisations.", "The onsets share the error of HSE06's gap. In our tests on 13 compounds of Ru, Rh or Os without moments, to which it gave under 2.3 eV, HSE06's gap was always wider than the measured one, by 0.35 eV on average.", "Coordinates of k are in the reciprocal axes of the conventional cell."], "caution": "Some of these results are doubtful; see the notes after them.", "values": {"refractive_index_at_long_wavelengths": 3.88, "electronic_permittivity": 15.1, "refractive_index_at_589_nm": 5.04, "refractive_index_at_589_nm_by_polarisation": {"nearly perpendicular to the bc plane": 4.92, "along b": 5.01, "at 9° from c": 5.18}, "birefringence_at_long_wavelengths": 0.019, "birefringence_at_589_nm": 0.259, "abbe_number": null, "onset_of_direct_absorption_at_1_per_μm_eV": 1.99, "onset_above_band_gap_eV": 0.45, "onset_of_direct_absorption_at_10_per_μm_eV": 2.26, "direct_absorption_at_589_nm_per_μm": 3.1, "efficiency_of_an_ideal_solar_cell_0.5_μm_thick_by_direct_absorption_percent": 18.4}, "structure": {"cell": {"a": 7.571, "b": 13.094, "c": 7.573, "beta": 109.58}, "sites": [["Mg", "4a", 0, 0.0849, 0], ["Ta", "4a", 0.0025, 0.2511, 0.5051], ["Ta", "4a", 0.0049, 0.4169, 0.0051], ["Rh", "4a", 0.3646, 0.4068, 0.1146], ["Rh", "4a", 0.3725, 0.2406, 0.6366], ["Rh", "4a", 0.3957, 0.0835, 0.1365], ["Sb", "4a", 0.2441, 0.0784, 0.7566], ["Sb", "4a", 0.2508, 0.247, 0.2576], ["Sb", "4a", 0.2631, 0.419, 0.7482]], "relaxed_in": "r²SCAN", "starting_structure": "a calculated one from the Open Quantum Materials Database"}, "ground_state": {"method": "r²SCAN", "program": "dft", "energy_above_hull_meV_per_atom": 0, "magnetic_order": "none"}, "notes_on_the_results": {"notes": ["Every transition is moved up by 0.45 eV, which makes the least direct gap 1.65 eV, as in HSE06. The band gap in HSE06 is 1.54 eV, and without phonons nothing is absorbed between the two.", "The transition across r²SCAN's least direct gap, at the zone-boundary point k = (0, 1, 0), is weak: its Kane energy 2|p|²/m is 0.06 eV, as a mean over polarisations. The first transition at that point whose mean Kane energy is 1 eV or more lies 1.53 eV higher.", "Direct absorption that is under 1 per μm, but can still matter in a thick piece, begins at the least direct gap of 1.65 eV.", "Some polarisation reaches 1 per μm at 1.96 eV, and at 2.05 eV all of them do, a spread of 0.09 eV. The first polarisation lies along b and the last nearly perpendicular to the bc plane, 90° apart.", "Up to 9 eV, the mean ε₂, smoothed by 0.1 eV, has a peak of 24 at 3.2 eV.", "Light of 589 nm lies above the direct gap, so the index there is the real part of a complex one, which we haven't tested and which can change fast with the wavelength. The mean index rises by 0.8530 from 656 to 486 nm, for an Abbe number of 4.8, which doesn't count, since the crystal absorbs at or near those wavelengths.", "Sunlight (AM1.5G) offers 27.7 mA/cm² above the band gap of 1.54 eV, of which a film 500 nm thick on a mirror, with no reflection at its front, absorbs 16.3 by direct transitions. With only the radiative loss of a perfect absorber with that gap, a film's efficiency would be 18.4%.", "Spin–orbit coupling, which is left out, narrows the least direct gap by 0.08 eV, and may move the onsets by as much.", "The remaining notes are on the crystal's structure and ground state.", "Without spin–orbit coupling, a narrow gap in r²SCAN of a compound of Sb, Te, Hg or Tl can be too wide as well as too narrow."]}, "run_times": {"this_property": ["HSE06 single point with band energies (18 atoms, 36 k-points, bands at 4 k-points): 71 s on 16 vCPUs (AMD EPYC).", "r²SCAN single point with independent-particle optics (18 atoms, 60 k-points, 251 bands, k·p interpolation between the k-points): 4.1 min on 4 vCPUs (AMD EPYC).", "r²SCAN single point with independent-particle optics (18 atoms, 60 k-points, 1 k-point for the optics, 76 empty bands): 96 s on 4 vCPUs (AMD EPYC).", "Together these used 42 vCPU-minutes."]}}